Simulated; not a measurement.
{"formula": "NaFe2Mo3O12", "space_group": "P-1", "property": "magnetocrystalline anisotropy and orbital moments", "method": {"name": "r²SCAN with spin–orbit coupling, by second variation with a local stand-in for r²SCAN's exchange–correlation kernel in the spins' response", "program": "dft", "known_error": "On insulators with first-row d³ or high-spin d⁵ ions in our tests, it missed the measured anisotropy by up to 0.35 meV per magnetic atom."}, "notes": ["Orbital moments are means over a site's atoms, within atomic spheres, in second variation, and positive where parallel to the atom's spin.", "None of the insulators with first-row d³ or high-spin d⁵ ions that we set against measurement had a measured anisotropy over 0.3 meV per magnetic atom. Where the calculated one was larger, PBE and r²SCAN have differed by as much as a factor of two or three.", "The finest k-mesh has 400 points, with 537 empty bands and a smearing of 0.1 eV.", "The anisotropy is for 0 K, and includes the dipolar energy. We haven't tested the orbital moments against measurements.", "The remaining notes are on the crystal's structure and ground state.", "In our tests on oxides, the gap in r²SCAN with a U missed measured ones by 0.5 eV on average, and was about as often too wide as too narrow.", "r²SCAN+U can choose the wrong magnetic order, or give one to a crystal that really has none."], "structure": {"cell": {"a": 6.828, "b": 6.884, "c": 11.704, "alpha": 77.03, "beta": 76.6, "gamma": 88.94}, "sites": [["Na", "2i", 0.1849, 0.11, 0.3705], ["Fe", "2i", 0.3088, 0.7947, 0.9069], ["Fe", "2i", 0.3198, 0.1873, 0.6889], ["Mo", "2i", 0.2041, 0.7052, 0.2422], ["Mo", "2i", 0.2492, 0.255, 0.9998], ["Mo", "2i", 0.3451, 0.7473, 0.6035], ["O", "2i", 0.0074, 0.7504, 0.9289], ["O", "2i", 0.0191, 0.1659, 0.7137], ["O", "2i", 0.1499, 0.842, 0.5385], ["O", "2i", 0.1723, 0.4505, 0.2922], ["O", "2i", 0.2835, 0.7612, 0.0797], ["O", "2i", 0.2768, 0.0962, 0.895], ["O", "2i", 0.3054, 0.4914, 0.66], ["O", "2i", 0.3297, 0.4993, 0.9196], ["O", "2i", 0.3505, 0.8638, 0.7305], ["O", "2i", 0.3871, 0.7959, 0.3035], ["O", "2i", 0.3862, 0.1755, 0.1122], ["O", "2i", 0.4184, 0.2024, 0.5012]], "relaxed_in": "r²SCAN+U (U = 2.5 eV on Fe and 2.7 eV on Mo)", "starting_structure": "a measured one from the Crystallography Open Database"}, "values": {"anisotropy_constant_MJ_per_m3": 0.54, "anisotropy_energy_meV_per_magnetic_atom": 0.44, "easy_axis": "[1 −0.09 0.09]", "hard_axis": "[−0.35 1 0.65]", "direction_is_clear_of_the_known_error": true, "orbital_moments_μB": {"spins along [1 −0.09 0.09]": {"Fe1": 0.037, "Fe2": 0.053}, "spins along [0.38 1 −0.57]": {"Fe1": 0.031, "Fe2": 0.037}}}, "ground_state": {"method": "r²SCAN+U", "program": "dft", "energy_above_hull_meV_per_atom": 9, "magnetic_order": "antiferromagnetic"}, "notes_on_the_results": {"notes": ["In the calculated order, spins are parallel out to 3.26 Å, and opposed in all of the Fe1–Fe1 pairs at 5.02 Å and in all at 5.13 Å. An element's sites are numbered as they come in the structure. The real crystal's pattern can be another.", "Spin–orbit coupling is added to the collinear state by second variation. In r²SCAN the spin moments within atomic spheres are Fe1 ±3.77, Fe2 ±3.58, O1 ±0.05, O2 ±0.05, O5 ±0.06, O6 ±0.07, O7 ±0.05, O8 ±0.05, O9 ±0.10, O10 ±0.04, O11 ±0.05, O12 ±0.05 μB. This calculation leaves out the U, so its moments and gap differ from the ground state's.", "The easiest direction is [1 −0.09 0.09]. Spins along [0.38 1 −0.57] cost 0.44 meV per magnetic atom more, and along [−0.35 1 0.65], the hardest, 0.59. The barrier between the first two is K = 0.54 MJ/m³, to within about 0.01 from the k-points and their smearing.", "In meV per magnetic atom, the energy along [0.38 1 −0.57] less that along [1 −0.09 0.09] is made of +0.47 from spin–orbit coupling in second variation and −0.03 from the dipolar fields of every atom's moment, an anion's too (without a sample's shape). Half the change in each element's spin–orbit energy is Na +0.00, Fe +0.38, Mo +0.10, O −0.01. That splits what two elements cause together equally between them, and would add up to the first part if second order were exact."]}, "run_times": {"this_property": ["r²SCAN single point with force-theorem magnetic anisotropy, 2 runs (72 atoms, spin-polarised): 15 min (16 k-points) and 37 min (50 k-points) on 16 vCPUs (AMD EPYC).", "r²SCAN single point with force-theorem magnetic anisotropy (72 atoms, 50 k-points, 400-point k-mesh for the non-self-consistent bands, spin-polarised): 3.1 h on 32 vCPUs (AMD EPYC).", "pymatgen, Ewald sums of magnetic dipoles: 2 s on 4 vCPUs (AMD EPYC).", "Together these used 114 vCPU-hours."]}}